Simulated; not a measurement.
{"formula": "HfTaMn4", "space_group": "P-3m1", "property": "electric field gradients and quadrupole couplings", "method": {"name": "r²SCAN", "program": "dft", "known_error": "In our tests on 74 crystals, none a known magnet or with a U, 83 quadrupole couplings lay typically 10% from the measured ones, but small ones can be far off, and in four salts with nearly degenerate d orbitals Fe's Mössbauer splittings were mostly 1.6 to 3 times too large."}, "notes": ["The gradients are for atoms at rest. Vzz is the tensor's principal value of largest size. A coupling is the size of eQVzz/h, for the isotope's tabulated quadrupole moment Q (Stone, IAEA, INDC(NDS)-0833, 2021). A site's number counts its element's sites in the structure's order.", "Spin–orbit coupling is left out, which can move the gradients at and beside Hf and Ta. In our tests it moved some heavy elements' by next to nothing, and Bi's in Bi₂Se₃ by over half.", "The remaining notes are on the crystal's structure and ground state.", "A non-collinear magnetic order, of which none was calculated, may be lower.", "r²SCAN can give a metal moments that are too large, or that the real one lacks, and can choose the wrong order.", "r²SCAN's large moments on Mn made several metals' volumes over 5% too large in our tests."], "caution": "Some of these results are doubtful; see the notes after them.", "values": {"sites": {"Hf": {"Vzz_1e21_V_per_m2": -8.0, "asymmetry": 0.32, "isotope": "177Hf", "quadrupole_coupling_size_MHz": 652, "highest_NQR_line_MHz": 138}, "Ta": {"Vzz_1e21_V_per_m2": -6.35, "asymmetry": 0.69, "isotope": "181Ta", "quadrupole_coupling_size_MHz": 487, "highest_NQR_line_MHz": 99.1}, "Mn1": {"Vzz_1e21_V_per_m2": -2.61, "asymmetry": 0.07, "Vzz_axis": "along c", "isotope": "55Mn", "quadrupole_coupling_size_MHz": 20.8, "highest_NQR_line_MHz": 6.24}, "Mn2": {"Vzz_1e21_V_per_m2": -2.66, "asymmetry": 0.7, "Vzz_axis": "along c", "isotope": "55Mn", "quadrupole_coupling_size_MHz": 21.3, "highest_NQR_line_MHz": 5.91}, "Mn3": {"Vzz_1e21_V_per_m2": -0.8, "asymmetry": 0.31, "isotope": "55Mn", "quadrupole_coupling_size_MHz": 6.37, "highest_NQR_line_MHz": 1.88}}}, "structure": {"cell": {"a": 5.056, "c": 8.13}, "sites": [["Hf", "2d", "1/3", "2/3", 0.0716], ["Ta", "2d", "1/3", "2/3", 0.4356], ["Mn", "1a", 0, 0, 0], ["Mn", "1b", 0, 0, 0.5], ["Mn", "6i", 0.1713, 0.8287, 0.7451]], "relaxed_in": "r²SCAN", "starting_structure": "a guess, made by putting other elements into another crystal's structure, and relaxing or resizing it with learned potentials"}, "ground_state": {"method": "r²SCAN", "program": "dft", "energy_above_hull_meV_per_atom": 7, "magnetic_order": "antiferromagnetic"}, "notes_on_the_results": {"notes": ["By Löwdin's projections, Mn1's d orbitals hold 5.66 electrons, and dxy + dx²−y² − (dxz + dyz)/2 − dz² is −0.01, with z along the axis of Vzz; Mn2's d orbitals hold 5.71 electrons, and dxy + dx²−y² − (dxz + dyz)/2 − dz² is −0.08, with z along the axis of Vzz; Mn3's d orbitals hold 5.70 electrons, and dxy + dx²−y² − (dxz + dyz)/2 − dz² is −0.05, with z along the axis of Vzz. These counts move charge from anions to cations, so they compare only between sites with like neighbours, and to about 0.03 electron. A positive imbalance makes Vzz more positive, but uneven p orbitals, which aren't counted, often outweigh it.", "At Hf and Ta, a coarser mesh of k-points may change the gradient by up to a quarter, or by 0.04 × 10²¹ V/m² where it is small.", "The gradients are those of the magnetic state, whose order, uneven filling of the orbitals or slight distortion can give a site a gradient or an asymmetry that the structure's symmetry forbids. Where it makes a site's atoms differ, the largest is given. Vzz runs from −0.80 to −0.75 at Mn3. An NQR line leaves out the hyperfine field of that order, which would split it.", "The remaining notes are on the crystal's structure and ground state.", "In its magnetic order, a distortion strains the crystal by up to 1.3% and shifts atoms by up to 0.08 Å, which is averaged out in the structure that is given."]}, "run_times": {"this_property": ["r²SCAN single point with electric field gradients, 2 runs (24 atoms, spin-polarised): 95 s (240 k-points) and 3.7 min (512 k-points) on 16 vCPUs (AMD EPYC).", "r²SCAN single point (24 atoms, 240 k-points, spin-polarised): 2.2 min on 16 vCPUs (AMD EPYC).", "Together these used 2.0 vCPU-hours."]}}